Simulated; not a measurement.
{"formula": "LaIrGe3", "space_group": "I4mm", "property": "orbital make-up of the electronic states", "method": {"name": "r²SCAN, with Löwdin's projections of the states", "program": "our DFT code", "known_error": "In our tests on 61 crystals, our DFT code and VASP agreed within 0.05 eV on a centre and 1 point on a share nine times in ten, but another choice of orbitals often changes a share by 10 to 60% of itself, and typically moves a centre by 0.1 eV, or by 0.3 for an early metal's d and 0.7 for a metal's p."}, "notes": ["Our DFT code projects the states on free atoms' orbitals, made orthogonal by Löwdin's method, and our own script averages over energy, so counts and shares are approximate.", "A shell's centre is the mean energy of the middle 80% of its filled states, over all its element's atoms, and its marks are the means around their 10% and 90% points. Its count includes its share of the bonds, so a formally empty shell has one too.", "Energies are from the Fermi level, and states are counted down to −12 eV, or −17 for La 5d, Ge 4s and Ge 4p. A shell may have gaps between its marks, so its centre is a mean and needn't be a level. Weight in a distant band can pull a mark far out, and the centre too.", "Densities of states are of both spins, and are converged to about 5%, except beside narrow peaks and in dips. Those at the Fermi level are averaged over about 0.1 eV, so beside a steep edge they take in its tail.", "The rest of the states lies in shells that aren't named, such as most elements' outer s, or in no orbital, as between the atoms. Most metals' empty p shells aren't projected on, so their neighbours' counts and shares take in part of that weight.", "The d shell of La is wide enough to take in part of the neighbours' states, so its weight in the filled states and at the Fermi level can be too high.", "The f shell of La is empty in the free atom, so its count is mixed in from other states, and its weight in the filled states and at the Fermi level depends much on the projection.", "These states are calculated without spin–orbit coupling, which would split Ir 5d."], "values": {"filled_shells": {"La 5d": {"electrons_per_atom": 2.1, "centre_eV": -3.25, "lower_mark_eV": -9.2, "upper_mark_eV": -0.8}, "La 4f": {"electrons_per_atom": 0.2, "centre_eV": -1.83, "lower_mark_eV": -5.8, "upper_mark_eV": -0.2}, "Ir 5d": {"electrons_per_atom": 8.1, "centre_eV": -3.41, "lower_mark_eV": -5.6, "upper_mark_eV": -1.5}, "Ge 4s": {"electrons_per_atom": 1.4, "centre_eV": -8.82, "lower_mark_eV": -11.5, "upper_mark_eV": -3.3}, "Ge 4p": {"electrons_per_atom": 2.6, "centre_eV": -3.68, "lower_mark_eV": -8.0, "upper_mark_eV": -1.1}}, "states_at_the_fermi_level_per_eV_per_atom": 0.28, "mean_states_per_eV_per_atom_in_ranges_from_the_fermi_level": {"−1.5 to 0 eV": 0.4, "−0.3 to 0 eV": 0.28, "0 to 0.3 eV": 0.3, "0 to 1.5 eV": 0.35}, "shares_at_the_fermi_level_percent": {"Ge 4p": 43, "Ir 5d": 21, "La 5d": 15, "Ge 4s": 8, "La 4f": 7, "the rest": 6}, "states_at_the_fermi_level_per_eV_per_atom_of_its_element": {"La 5d": 0.21, "La 4f": 0.095, "Ir 5d": 0.29, "Ge 4s": 0.037, "Ge 4p": 0.2}}, "structure": {"cell": {"a": 4.451, "c": 10.093}, "sites": [["La", "2a", 0, 0, 0], ["Ir", "2a", 0, 0, 0.3397], ["Ge", "2a", 0, 0, 0.5782], ["Ge", "4b", 0, 0.5, 0.2366]], "relaxed_in": "r²SCAN", "starting_structure": "a calculated one from the Materials Project"}, "ground_state": {"method": "r²SCAN", "program": "our DFT code", "energy_above_hull_meV_per_atom": 0, "magnetic_order": "none"}, "notes_on_the_results": {"notes": ["Within 1.5 eV of the Fermi level the density of states, per eV and atom and averaged over about 0.1 eV, is highest (0.73) at −1.45 eV. Within 1.5 eV of the Fermi level it is lowest (0.23) at +0.85 eV."]}, "run_times": {"this_property": ["Our DFT code, r²SCAN single point with density of states (5 atoms, 9×9×9 k-mesh, 16×16×16 k-mesh for the density of states): 42 s on 4 vCPUs (AMD EPYC)."]}}